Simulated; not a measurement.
{"series": "On α-PdCl₂(110), one Pd atom takes 1 of an anionic ligand in exchange for the surface's halide", "what_changes": "the ligand", "about": "These values are gathered from the members' own records, and the series may have further members that aren't given here. A pair of members is compared in the methods that have both. The methods disagree on it if two put it in opposite orders, each by more than any stated margin, and it's otherwise too close to tell if one is within that margin. Signs are counted likewise. A percentage is null where the mean size is within the margin. Agreement between methods doesn't show that they're right.", "quantities": [{"quantity": "the energy to take up the last ligand from its acid, in eV", "methods_and_checks": ["A model of a step in thermal atomic layer etching. Materials and reagents are varied systematically, so this pair needn't be a known or workable etch. Each value is the energy of its equation's right side less the left, so a large positive one is a very unfavourable step. What isn't in square brackets is a gas. Each gas is the one written molecule, though some would condense or form dimers, as those of Al and Ga do strongly. Plane-wave PAW DFT, with no zero-point terms. Learned potentials proposed the structures, r²SCAN+rVV10 converged them, and any other method is a single point on those. RPBE has no dispersion term, so can put a state that dispersion binds, as it does a large adsorbed molecule, far too high. This sort missed our check against the temperatures at which chlorosilanes and TiCl₄ begin to etch fluoride powders, which tests only an order. Over 17 cases, the energy of an atom's whole removal from one flat face in r²SCAN+rVV10 put 28 of 38 like pairs (74%) in the measured order, where the mark was 75% and chance gives 50%. Those cases rest on seven slabs, and no other ligand or sort of surface was tested. With two or more ligands on the atom, one search alone can miss a far lower form. "], "members": [{"member": "Br", "note": "[surface] + HBr → [Pd with 1 Br] + HCl.", "r²SCAN+rVV10": -0.28, "HSE06-D3(BJ)": -0.35, "rev-vdW-DF2": -0.26, "RPBE": -0.24}, {"member": "CF₃COO", "note": "[surface] + CF₃COOH → [Pd with 1 CF₃COO] + HCl.", "r²SCAN+rVV10": 0.65, "HSE06-D3(BJ)": 0.87, "rev-vdW-DF2": 0.6, "RPBE": 0.59}, {"member": "C₂H₅", "note": "[surface] + C₂H₆ → [Pd with 1 C₂H₅] + HCl.", "r²SCAN+rVV10": 1.63, "HSE06-D3(BJ)": 1.69, "rev-vdW-DF2": 1.6, "RPBE": 1.88}, {"member": "H", "note": "[surface] + H₂ → [Pd with 1 H] + HCl.", "r²SCAN+rVV10": 0.94, "HSE06-D3(BJ)": 0.91, "rev-vdW-DF2": 0.79, "RPBE": 0.26}, {"member": "I", "note": "[surface] + HI → [Pd with 1 I] + HCl.", "r²SCAN+rVV10": -0.59, "HSE06-D3(BJ)": -0.74, "rev-vdW-DF2": -0.59, "RPBE": -0.56}, {"member": "Me₂amd", "note": "[surface] + H(Me₂amd) → [Pd with 1 Me₂amd] + HCl. Me₂amd is N,N'-dimethylacetamidinate.", "r²SCAN+rVV10": 0.31, "HSE06-D3(BJ)": 0.47, "rev-vdW-DF2": 0.19, "RPBE": 0.52}, {"member": "NMe₂", "note": "[surface] + HNMe₂ → [Pd with 1 NMe₂] + HCl. NMe₂ is dimethylamide.", "r²SCAN+rVV10": -0.1, "HSE06-D3(BJ)": 0.0, "rev-vdW-DF2": -0.14, "RPBE": 0.03}, {"member": "OCH₃", "note": "[surface] + CH₃OH → [Pd with 1 OCH₃] + HCl.", "r²SCAN+rVV10": 0.57, "HSE06-D3(BJ)": 0.77, "rev-vdW-DF2": 0.56, "RPBE": 0.75}, {"member": "OH", "note": "[surface] + H₂O → [Pd with 1 OH] + HCl.", "r²SCAN+rVV10": 0.8, "HSE06-D3(BJ)": 0.94, "rev-vdW-DF2": 0.78, "RPBE": 0.69}, {"member": "acac", "note": "[surface] + Hacac → [Pd with 1 acac] + HCl. acac is acetylacetonate. By a learned potential, the surface with 1 acac on its Pd atom and 1 Cl fewer is metastable by about 0.3 eV.", "r²SCAN+rVV10": 0.88, "HSE06-D3(BJ)": 1.05, "rev-vdW-DF2": 0.85, "RPBE": 0.74}, {"member": "hfac", "note": "[surface] + Hhfac → [Pd with 1 hfac] + HCl. hfac is hexafluoroacetylacetonate.", "r²SCAN+rVV10": 1.16, "HSE06-D3(BJ)": 1.48, "rev-vdW-DF2": 1.18, "RPBE": 1.05}], "agreement": {"margin": 0.03, "all methods but RPBE": {"on_each_member's_sign": {"agree": 10, "disagree": 0, "too_close_to_tell": 1}, "on_each_pair's_order": {"agree": 53, "disagree": 1, "too_close_to_tell": 1}}, "all methods": {"on_each_member's_sign": {"agree": 10, "disagree": 0, "too_close_to_tell": 1}, "on_each_pair's_order": {"agree": 47, "disagree": 7, "too_close_to_tell": 1}}, "HSE06-D3(BJ) against r²SCAN+rVV10": {"on_each_member's_sign": {"agree": 10, "disagree": 0, "too_close_to_tell": 1}, "on_each_pair's_order": {"agree": 53, "disagree": 1, "too_close_to_tell": 1}, "mean_difference": 0.102, "mean_absolute_difference_as_percent_of_the_mean_size": 20.5, "mean_absolute_difference_in_changes_between_members_as_percent_of_their_mean_size": 21.0}, "rev-vdW-DF2 against r²SCAN+rVV10": {"on_each_member's_sign": {"agree": 11, "disagree": 0}, "on_each_pair's_order": {"agree": 53, "disagree": 1, "too_close_to_tell": 1}, "mean_difference": -0.0373, "mean_absolute_difference_as_percent_of_the_mean_size": 6.2, "mean_absolute_difference_in_changes_between_members_as_percent_of_their_mean_size": 7.6}, "RPBE against r²SCAN+rVV10": {"on_each_member's_sign": {"agree": 10, "disagree": 0, "too_close_to_tell": 1}, "on_each_pair's_order": {"agree": 47, "disagree": 7, "too_close_to_tell": 1}, "mean_difference": -0.0236, "mean_absolute_difference_as_percent_of_the_mean_size": 24.5, "mean_absolute_difference_in_changes_between_members_as_percent_of_their_mean_size": 35.1}}}, {"quantity": "the energy for the atom to leave with its ligands, in eV", "methods_and_checks": ["A model of a step in thermal atomic layer etching. Materials and reagents are varied systematically, so this pair needn't be a known or workable etch. Each value is the energy of its equation's right side less the left, so a large positive one is a very unfavourable step. What isn't in square brackets is a gas. Each gas is the one written molecule, though some would condense or form dimers, as those of Al and Ga do strongly. Plane-wave PAW DFT, with no zero-point terms. Learned potentials proposed the structures, r²SCAN+rVV10 converged them, and any other method is a single point on those. RPBE has no dispersion term, so can put a state that dispersion binds, as it does a large adsorbed molecule, far too high. This sort missed our check against the temperatures at which chlorosilanes and TiCl₄ begin to etch fluoride powders, which tests only an order. Over 17 cases, the energy of an atom's whole removal from one flat face in r²SCAN+rVV10 put 28 of 38 like pairs (74%) in the measured order, where the mark was 75% and chance gives 50%. Those cases rest on seven slabs, and no other ligand or sort of surface was tested. With two or more ligands on the atom, one search alone can miss a far lower form. "], "members": [{"member": "Br", "note": "[Pd with 1 Br] → [vacancy] + PdClBr. In r²SCAN+rVV10 another spin of PdClBr lies within 0.3 eV, which the other methods didn't calculate and may prefer. The Pd ion's spin changes, on which methods differ much. In r²SCAN+rVV10 the vacancy can heal by 1.3 eV.", "r²SCAN+rVV10": 5.24, "HSE06-D3(BJ)": 5.66, "rev-vdW-DF2": 4.59, "RPBE": 2.31}, {"member": "CF₃COO", "note": "[Pd with 1 CF₃COO] → [vacancy] + PdCl(CF₃COO). In r²SCAN+rVV10 the vacancy can heal by 1.3 eV.", "r²SCAN+rVV10": 4.77, "HSE06-D3(BJ)": 4.94, "rev-vdW-DF2": 4.15, "RPBE": 2.04}, {"member": "C₂H₅", "note": "[Pd with 1 C₂H₅] → [vacancy] + PdCl(C₂H₅). In r²SCAN+rVV10 the vacancy can heal by 1.3 eV.", "r²SCAN+rVV10": 3.58, "HSE06-D3(BJ)": 3.79, "rev-vdW-DF2": 2.91, "RPBE": 0.55}, {"member": "H", "note": "[Pd with 1 H] → [vacancy] + PdHCl. In r²SCAN+rVV10 the vacancy can heal by 1.3 eV.", "r²SCAN+rVV10": 4.5, "HSE06-D3(BJ)": 4.61, "rev-vdW-DF2": 3.94, "RPBE": 2.12}, {"member": "I", "note": "[Pd with 1 I] → [vacancy] + PdClI. In r²SCAN+rVV10 another spin of PdClI lies within 0.3 eV, which the other methods didn't calculate and may prefer. In r²SCAN+rVV10 the vacancy can heal by 1.3 eV.", "r²SCAN+rVV10": 5.24, "HSE06-D3(BJ)": 5.78, "rev-vdW-DF2": 4.62, "RPBE": 2.32}, {"member": "Me₂amd", "note": "[Pd with 1 Me₂amd] → [vacancy] + PdCl(Me₂amd). In r²SCAN+rVV10 the vacancy can heal by 1.3 eV.", "r²SCAN+rVV10": 4.32, "HSE06-D3(BJ)": 4.48, "rev-vdW-DF2": 3.75, "RPBE": 1.42}, {"member": "NMe₂", "note": "[Pd with 1 NMe₂] → [vacancy] + PdCl(NMe₂). In r²SCAN+rVV10 another spin of PdCl(NMe₂) lies within 0.3 eV, which the other methods didn't calculate and may prefer. The Pd ion's spin changes, on which methods differ much. In r²SCAN+rVV10 the vacancy can heal by 1.3 eV.", "r²SCAN+rVV10": 5.44, "HSE06-D3(BJ)": 5.59, "rev-vdW-DF2": 4.9, "RPBE": 2.49}, {"member": "OCH₃", "note": "[Pd with 1 OCH₃] → [vacancy] + PdCl(OCH₃). The Pd ion's spin changes, on which methods differ much. In r²SCAN+rVV10 the vacancy can heal by 1.3 eV.", "r²SCAN+rVV10": 5.17, "HSE06-D3(BJ)": 5.38, "rev-vdW-DF2": 4.5, "RPBE": 2.07}, {"member": "OH", "note": "[Pd with 1 OH] → [vacancy] + PdCl(OH). In r²SCAN+rVV10 another spin of PdCl(OH) lies within 0.3 eV, which the other methods didn't calculate and may prefer. The Pd ion's spin changes, on which methods differ much. In r²SCAN+rVV10 the vacancy can heal by 1.3 eV.", "r²SCAN+rVV10": 5.29, "HSE06-D3(BJ)": 5.48, "rev-vdW-DF2": 4.62, "RPBE": 2.43}, {"member": "acac", "note": "[Pd with 1 acac] → [vacancy] + PdCl(acac). By a learned potential, the surface with 1 acac on its Pd atom and 1 Cl fewer is metastable by about 0.3 eV. In r²SCAN+rVV10 the vacancy can heal by 1.3 eV.", "r²SCAN+rVV10": 3.82, "HSE06-D3(BJ)": 4.07, "rev-vdW-DF2": 3.24, "RPBE": 1.28}, {"member": "hfac", "note": "[Pd with 1 hfac] → [vacancy] + PdCl(hfac). In r²SCAN+rVV10 the vacancy can heal by 1.3 eV.", "r²SCAN+rVV10": 3.63, "HSE06-D3(BJ)": 3.74, "rev-vdW-DF2": 3.02, "RPBE": 1.1}], "agreement": {"margin": 0.03, "all methods but RPBE": {"on_each_member's_sign": {"agree": 11, "disagree": 0}, "on_each_pair's_order": {"agree": 49, "disagree": 5, "too_close_to_tell": 1}}, "all methods": {"on_each_member's_sign": {"agree": 11, "disagree": 0}, "on_each_pair's_order": {"agree": 46, "disagree": 7, "too_close_to_tell": 2}}, "HSE06-D3(BJ) against r²SCAN+rVV10": {"on_each_member's_sign": {"agree": 11, "disagree": 0}, "on_each_pair's_order": {"agree": 49, "disagree": 5, "too_close_to_tell": 1}, "mean_difference": 0.229, "mean_absolute_difference_as_percent_of_the_mean_size": 4.9, "mean_absolute_difference_in_changes_between_members_as_percent_of_their_mean_size": 16.9}, "rev-vdW-DF2 against r²SCAN+rVV10": {"on_each_member's_sign": {"agree": 11, "disagree": 0}, "on_each_pair's_order": {"agree": 52, "disagree": 0, "too_close_to_tell": 3}, "mean_difference": -0.615, "mean_absolute_difference_as_percent_of_the_mean_size": 13.3, "mean_absolute_difference_in_changes_between_members_as_percent_of_their_mean_size": 6.8}, "RPBE against r²SCAN+rVV10": {"on_each_member's_sign": {"agree": 11, "disagree": 0}, "on_each_pair's_order": {"agree": 51, "disagree": 2, "too_close_to_tell": 2}, "mean_difference": -2.81, "mean_absolute_difference_as_percent_of_the_mean_size": 60.5, "mean_absolute_difference_in_changes_between_members_as_percent_of_their_mean_size": 32.1}}}, {"quantity": "the energy of the whole removal from this site, in eV", "methods_and_checks": ["A model of a step in thermal atomic layer etching. Materials and reagents are varied systematically, so this pair needn't be a known or workable etch. Each value is the energy of its equation's right side less the left, so a large positive one is a very unfavourable step. What isn't in square brackets is a gas. Each gas is the one written molecule, though some would condense or form dimers, as those of Al and Ga do strongly. Plane-wave PAW DFT, with no zero-point terms. Learned potentials proposed the structures, r²SCAN+rVV10 converged them, and any other method is a single point on those. RPBE has no dispersion term, so can put a state that dispersion binds, as it does a large adsorbed molecule, far too high. This sort missed our check against the temperatures at which chlorosilanes and TiCl₄ begin to etch fluoride powders, which tests only an order. Over 17 cases, the energy of an atom's whole removal from one flat face in r²SCAN+rVV10 put 28 of 38 like pairs (74%) in the measured order, where the mark was 75% and chance gives 50%. Those cases rest on seven slabs, and no other ligand or sort of surface was tested. With two or more ligands on the atom, one search alone can miss a far lower form. "], "members": [{"member": "Br", "note": "[surface] + HBr → [vacancy] + PdClBr + HCl. In r²SCAN+rVV10 another spin of PdClBr lies within 0.3 eV, which the other methods didn't calculate and may prefer. The Pd ion's spin changes, on which methods differ much. In r²SCAN+rVV10 the vacancy can heal by 1.3 eV.", "r²SCAN+rVV10": 4.96, "HSE06-D3(BJ)": 5.31, "rev-vdW-DF2": 4.33, "RPBE": 2.07}, {"member": "CF₃COO", "note": "[surface] + CF₃COOH → [vacancy] + PdCl(CF₃COO) + HCl. In r²SCAN+rVV10 the vacancy can heal by 1.3 eV.", "r²SCAN+rVV10": 5.42, "HSE06-D3(BJ)": 5.81, "rev-vdW-DF2": 4.76, "RPBE": 2.62}, {"member": "C₂H₅", "note": "[surface] + C₂H₆ → [vacancy] + PdCl(C₂H₅) + HCl. In r²SCAN+rVV10 the vacancy can heal by 1.3 eV.", "r²SCAN+rVV10": 5.21, "HSE06-D3(BJ)": 5.48, "rev-vdW-DF2": 4.51, "RPBE": 2.43}, {"member": "H", "note": "[surface] + H₂ → [vacancy] + PdHCl + HCl. In r²SCAN+rVV10 the vacancy can heal by 1.3 eV.", "r²SCAN+rVV10": 5.44, "HSE06-D3(BJ)": 5.52, "rev-vdW-DF2": 4.73, "RPBE": 2.38}, {"member": "I", "note": "[surface] + HI → [vacancy] + PdClI + HCl. In r²SCAN+rVV10 another spin of PdClI lies within 0.3 eV, which the other methods didn't calculate and may prefer. In r²SCAN+rVV10 the vacancy can heal by 1.3 eV.", "r²SCAN+rVV10": 4.65, "HSE06-D3(BJ)": 5.05, "rev-vdW-DF2": 4.02, "RPBE": 1.76}, {"member": "Me₂amd", "note": "[surface] + H(Me₂amd) → [vacancy] + PdCl(Me₂amd) + HCl. In r²SCAN+rVV10 the vacancy can heal by 1.3 eV.", "r²SCAN+rVV10": 4.62, "HSE06-D3(BJ)": 4.95, "rev-vdW-DF2": 3.94, "RPBE": 1.93}, {"member": "NMe₂", "note": "[surface] + HNMe₂ → [vacancy] + PdCl(NMe₂) + HCl. In r²SCAN+rVV10 another spin of PdCl(NMe₂) lies within 0.3 eV, which the other methods didn't calculate and may prefer. The Pd ion's spin changes, on which methods differ much. In r²SCAN+rVV10 the vacancy can heal by 1.3 eV.", "r²SCAN+rVV10": 5.34, "HSE06-D3(BJ)": 5.6, "rev-vdW-DF2": 4.75, "RPBE": 2.52}, {"member": "OCH₃", "note": "[surface] + CH₃OH → [vacancy] + PdCl(OCH₃) + HCl. The Pd ion's spin changes, on which methods differ much. In r²SCAN+rVV10 the vacancy can heal by 1.3 eV.", "r²SCAN+rVV10": 5.75, "HSE06-D3(BJ)": 6.16, "rev-vdW-DF2": 5.06, "RPBE": 2.82}, {"member": "OH", "note": "[surface] + H₂O → [vacancy] + PdCl(OH) + HCl. In r²SCAN+rVV10 another spin of PdCl(OH) lies within 0.3 eV, which the other methods didn't calculate and may prefer. The Pd ion's spin changes, on which methods differ much. In r²SCAN+rVV10 the vacancy can heal by 1.3 eV.", "r²SCAN+rVV10": 6.08, "HSE06-D3(BJ)": 6.43, "rev-vdW-DF2": 5.41, "RPBE": 3.11}, {"member": "acac", "note": "[surface] + Hacac → [vacancy] + PdCl(acac) + HCl. In r²SCAN+rVV10 the vacancy can heal by 1.3 eV.", "r²SCAN+rVV10": 4.7, "HSE06-D3(BJ)": 5.12, "rev-vdW-DF2": 4.09, "RPBE": 2.03}, {"member": "hfac", "note": "[surface] + Hhfac → [vacancy] + PdCl(hfac) + HCl. In r²SCAN+rVV10 the vacancy can heal by 1.3 eV.", "r²SCAN+rVV10": 4.8, "HSE06-D3(BJ)": 5.23, "rev-vdW-DF2": 4.2, "RPBE": 2.14}], "agreement": {"margin": 0.03, "all methods but RPBE": {"on_each_member's_sign": {"agree": 11, "disagree": 0}, "on_each_pair's_order": {"agree": 51, "disagree": 1, "too_close_to_tell": 3}}, "all methods": {"on_each_member's_sign": {"agree": 11, "disagree": 0}, "on_each_pair's_order": {"agree": 49, "disagree": 4, "too_close_to_tell": 2}}, "HSE06-D3(BJ) against r²SCAN+rVV10": {"on_each_member's_sign": {"agree": 11, "disagree": 0}, "on_each_pair's_order": {"agree": 52, "disagree": 1, "too_close_to_tell": 2}, "mean_difference": 0.335, "mean_absolute_difference_as_percent_of_the_mean_size": 6.5, "mean_absolute_difference_in_changes_between_members_as_percent_of_their_mean_size": 19.2}, "rev-vdW-DF2 against r²SCAN+rVV10": {"on_each_member's_sign": {"agree": 11, "disagree": 0}, "on_each_pair's_order": {"agree": 51, "disagree": 0, "too_close_to_tell": 4}, "mean_difference": -0.652, "mean_absolute_difference_as_percent_of_the_mean_size": 12.6, "mean_absolute_difference_in_changes_between_members_as_percent_of_their_mean_size": 8.9}, "RPBE against r²SCAN+rVV10": {"on_each_member's_sign": {"agree": 11, "disagree": 0}, "on_each_pair's_order": {"agree": 50, "disagree": 3, "too_close_to_tell": 2}, "mean_difference": -2.83, "mean_absolute_difference_as_percent_of_the_mean_size": 54.7, "mean_absolute_difference_in_changes_between_members_as_percent_of_their_mean_size": 27.2}}}, {"quantity": "the energy of the whole removal from the bulk crystal, in eV", "methods_and_checks": ["A model of a step in thermal atomic layer etching. Materials and reagents are varied systematically, so this pair needn't be a known or workable etch. Each value is the energy of its equation's right side less the left, so a large positive one is a very unfavourable step. What isn't in square brackets is a gas. Each gas is the one written molecule, though some would condense or form dimers, as those of Al and Ga do strongly. Plane-wave PAW DFT, with no zero-point terms. Learned potentials proposed the structures, r²SCAN+rVV10 converged them, and any other method is a single point on those. RPBE has no dispersion term, so can put a state that dispersion binds, as it does a large adsorbed molecule, far too high. This sort missed our check against the temperatures at which chlorosilanes and TiCl₄ begin to etch fluoride powders, which tests only an order. Over 17 cases, the energy of an atom's whole removal from one flat face in r²SCAN+rVV10 put 28 of 38 like pairs (74%) in the measured order, where the mark was 75% and chance gives 50%. Those cases rest on seven slabs, and no other ligand or sort of surface was tested. With two or more ligands on the atom, one search alone can miss a far lower form. "], "members": [{"member": "Br", "note": "[Pd's share of the crystal] + HBr → PdClBr + HCl. In r²SCAN+rVV10 another spin of PdClBr lies within 0.3 eV, which the other methods didn't calculate and may prefer. The Pd ion's spin changes, on which methods differ much.", "r²SCAN+rVV10": 2.66, "HSE06-D3(BJ)": 2.77, "rev-vdW-DF2": 2.39, "RPBE": 1.17}, {"member": "CF₃COO", "note": "[Pd's share of the crystal] + CF₃COOH → PdCl(CF₃COO) + HCl.", "r²SCAN+rVV10": 3.12, "HSE06-D3(BJ)": 3.27, "rev-vdW-DF2": 2.82, "RPBE": 1.73}, {"member": "C₂H₅", "note": "[Pd's share of the crystal] + C₂H₆ → PdCl(C₂H₅) + HCl.", "r²SCAN+rVV10": 2.92, "HSE06-D3(BJ)": 2.94, "rev-vdW-DF2": 2.58, "RPBE": 1.53}, {"member": "H", "note": "[Pd's share of the crystal] + H₂ → PdHCl + HCl.", "r²SCAN+rVV10": 3.14, "HSE06-D3(BJ)": 2.98, "rev-vdW-DF2": 2.79, "RPBE": 1.49}, {"member": "I", "note": "[Pd's share of the crystal] + HI → PdClI + HCl. In r²SCAN+rVV10 another spin of PdClI lies within 0.3 eV, which the other methods didn't calculate and may prefer.", "r²SCAN+rVV10": 2.36, "HSE06-D3(BJ)": 2.5, "rev-vdW-DF2": 2.09, "RPBE": 0.86}, {"member": "Me₂amd", "note": "[Pd's share of the crystal] + H(Me₂amd) → PdCl(Me₂amd) + HCl.", "r²SCAN+rVV10": 2.33, "HSE06-D3(BJ)": 2.41, "rev-vdW-DF2": 2.01, "RPBE": 1.04}, {"member": "NMe₂", "note": "[Pd's share of the crystal] + HNMe₂ → PdCl(NMe₂) + HCl. In r²SCAN+rVV10 another spin of PdCl(NMe₂) lies within 0.3 eV, which the other methods didn't calculate and may prefer. The Pd ion's spin changes, on which methods differ much.", "r²SCAN+rVV10": 3.04, "HSE06-D3(BJ)": 3.05, "rev-vdW-DF2": 2.82, "RPBE": 1.62}, {"member": "OCH₃", "note": "[Pd's share of the crystal] + CH₃OH → PdCl(OCH₃) + HCl. The Pd ion's spin changes, on which methods differ much.", "r²SCAN+rVV10": 3.45, "HSE06-D3(BJ)": 3.61, "rev-vdW-DF2": 3.13, "RPBE": 1.92}, {"member": "OH", "note": "[Pd's share of the crystal] + H₂O → PdCl(OH) + HCl. In r²SCAN+rVV10 another spin of PdCl(OH) lies within 0.3 eV, which the other methods didn't calculate and may prefer. The Pd ion's spin changes, on which methods differ much.", "r²SCAN+rVV10": 3.79, "HSE06-D3(BJ)": 3.89, "rev-vdW-DF2": 3.48, "RPBE": 2.22}, {"member": "acac", "note": "[Pd's share of the crystal] + Hacac → PdCl(acac) + HCl.", "r²SCAN+rVV10": 2.4, "HSE06-D3(BJ)": 2.57, "rev-vdW-DF2": 2.16, "RPBE": 1.13}, {"member": "hfac", "note": "[Pd's share of the crystal] + Hhfac → PdCl(hfac) + HCl.", "r²SCAN+rVV10": 2.5, "HSE06-D3(BJ)": 2.68, "rev-vdW-DF2": 2.26, "RPBE": 1.25}], "agreement": {"margin": 0.03, "all methods but RPBE": {"on_each_member's_sign": {"agree": 11, "disagree": 0}, "on_each_pair's_order": {"agree": 51, "disagree": 1, "too_close_to_tell": 3}}, "all methods": {"on_each_member's_sign": {"agree": 11, "disagree": 0}, "on_each_pair's_order": {"agree": 49, "disagree": 4, "too_close_to_tell": 2}}, "HSE06-D3(BJ) against r²SCAN+rVV10": {"on_each_member's_sign": {"agree": 11, "disagree": 0}, "on_each_pair's_order": {"agree": 52, "disagree": 1, "too_close_to_tell": 2}, "mean_difference": 0.0873, "mean_absolute_difference_as_percent_of_the_mean_size": 4.0, "mean_absolute_difference_in_changes_between_members_as_percent_of_their_mean_size": 19.0}, "rev-vdW-DF2 against r²SCAN+rVV10": {"on_each_member's_sign": {"agree": 11, "disagree": 0}, "on_each_pair's_order": {"agree": 51, "disagree": 0, "too_close_to_tell": 4}, "mean_difference": -0.289, "mean_absolute_difference_as_percent_of_the_mean_size": 10.0, "mean_absolute_difference_in_changes_between_members_as_percent_of_their_mean_size": 9.2}, "RPBE against r²SCAN+rVV10": {"on_each_member's_sign": {"agree": 11, "disagree": 0}, "on_each_pair's_order": {"agree": 50, "disagree": 3, "too_close_to_tell": 2}, "mean_difference": -1.43, "mean_absolute_difference_as_percent_of_the_mean_size": 49.7, "mean_absolute_difference_in_changes_between_members_as_percent_of_their_mean_size": 27.4}}}]}